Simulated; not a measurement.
{"step": "SiH2CH3* → CH3* + SiH2*", "face": "IrSi(011)", "about": "Part of a network of reactions for the thermal atomic layer deposition of IrSi on itself. The slab was cut from the crystal at rev-vdW-DF2's lattice (a = 5.556, b = 3.295, c = 6.265 Å), and is 7.4 Å thick, with its lowest 50% of atoms held and Si outermost. In rev-vdW-DF2 it had the lowest surface energy, by only 1 to 3%, of 38 endings of 9 low-index faces that aren't polar, each in its smallest cell, at chemical potentials midway between those of the film's equilibria with its two neighbouring solids. In rev-vdW-DF2's tests of this slab with Cl, CO and an adatom, a finer k-mesh than the energies' moved an energy of adsorption by up to 0.03 eV (1.6%), and more held layers by 0.07 eV (4.1%), where the percentages are of those energies' mean size.", "method": "Plane-wave PAW DFT in our DFT code. rev-vdW-DF2 made the structures and vibrations, from starts that learned potentials proposed, and r²SCAN+rVV10, optB88-vdW and RPBE are single points on those structures. optB88-vdW is close kin to rev-vdW-DF2, so their agreement shows little, and RPBE has no dispersion, so it binds large fragments too weakly. A star marks what is adsorbed. Each fragment is alone in its cell on a clean face, where a film that grows is crowded and rough. Energies are electronic, with no zero-point energy unless they say so. The slab is Ir48Si48, with its lowest 48 atoms held, in a cell of 1.57 nm² by 25 Å, with a dipole correction. Its k-mesh is 2×2 shifted for structures and 2×2 shifted for energies, which are extrapolated from a Gaussian smearing of 0.2 eV. Each energy had a search for lower electronic states. rev-vdW-DF2's also tested for a magnet, and the other methods have spin only where it found one. Wavenumbers are with the slab held still, so by the reduced mass the stretch of a bond to one of its atoms is too low, by up to about half where that atom is much the lighter. Reactants and products are each at their lowest found, and apart, from runs that aren't among those timed here. Atoms count as bonded within 1.22 times the sum of their covalent radii plus 0.1 Å, and hollows of different stacking aren't told apart.", "search": "The learned potential PET-MAD began 18 scans and 40 guesses with the bonds half made, and refined the lowest, which it also tried at 24 other places. Another learned potential climbed from 32 copies of the lowest tops. DFT tried 3 of the lowest paths, and a lower one may exist. Moves between sites and conformers are taken to be faster than the step. One calculator jumped between all these structures, which is the likely cause of any warning on its trajectory's energy.", "known_errors": ["Against 15 barriers of small molecules on Ru, Rh, Ir and NiAl, derived from measurements (three are those of functionals that match molecular beams, one of them RPBE), the mean absolute error was 0.41 eV (46% of the mean size) in rev-vdW-DF2, 0.50 (55%) in r²SCAN+rVV10, 0.35 (39%) in optB88-vdW and 0.16 (18%) in RPBE. On average rev-vdW-DF2 put the 7 from the gas 0.56 eV (77%) too low, the 5 splittings on the surface 0.29 eV (31%) too low and the 3 recombinations 0.28 eV (22%) too high. In rev-vdW-DF2, 29 differences between them of over 0.2 eV (0.87 on average) were 58% off, and 86% had the right sign. So rev-vdW-DF2 missed our pass mark (0.2 eV and 25%, with differences under 50% off and 85% right in sign). RPBE met it. Trends between faces are barely tested. No measured case had a halogen, a precursor or a large ligand, or was on Mo or a silicide.", "A random 162 steps were searched again on PET-MAD alone, about three times as hard and from another seed. In rev-vdW-DF2 its top was over 0.1 eV lower (about 14% of a typical barrier) in 24, and that much higher in 11. Only 10 of the lower ones were converged saddles that lead to the products, and those were at most 0.5 eV lower.", "As a test of the program alone, VASP made r²SCAN+rVV10 single points on the same structures for 1099 steps of smaller fragments without spin. Its barriers differed from our DFT code's by a mean 0.004 eV (0.6% of their mean size), and by at most 0.03."], "outcome": "The top is a saddle that was converged on DFT's forces, with a negative curvature along its mode. DFT relaxations from its two sides gave the structures before and after it. Those could stop at 0.05 eV/Å, so either may be a shelf and no true minimum.", "top_above_the_reactants_eV": {"rev-vdW-DF2": 0.86, "r²SCAN+rVV10": 0.84, "optB88-vdW": 0.93, "RPBE": 0.93, "range": "0.09 eV, 10% of their mean size (0.09 eV without RPBE)"}, "reaction_energy_eV": {"rev-vdW-DF2": -0.25, "r²SCAN+rVV10": -0.32, "optB88-vdW": -0.27, "RPBE": -0.23, "range": "0.09 eV, 34% of their mean size (0.07 eV without RPBE)", "signs": "agree"}, "rates": {"about": "By transition-state theory, at kT/h over the highest in free energy of the top and the two sides, with no tunnelling, diffusion or count of equivalent paths. Where two fragments meet, a constant is per site, and is to be multiplied by both coverages. The adsorbate's atoms vibrate harmonically on a rigid slab, with imaginary modes and those under 50 cm⁻¹ raised to that, which understates the entropy of what is loosely bound.", "°C": [200, 300, 400], "forward": {"rev-vdW-DF2_zero_point_change_to_the_top_eV": -0.05, "rev-vdW-DF2_prefactor_over_the_top_at_300_°C_per_s": "3.0e+12", "log10_rate_constant_per_s": {"rev-vdW-DF2": [3.9, 5.4, 6.5], "r²SCAN+rVV10": [4.1, 5.6, 6.6], "optB88-vdW": [3.1, 4.8, 6.0], "RPBE": [3.1, 4.8, 5.9], "range": [1.0, 0.8, 0.7], "range_without_RPBE": [1.0, 0.8, 0.6]}}, "backward": {"rev-vdW-DF2_zero_point_change_to_the_top_eV": -0.06, "rev-vdW-DF2_prefactor_over_the_top_at_300_°C_per_s": "1.5e+12", "log10_rate_constant_per_s": {"rev-vdW-DF2": [0.9, 2.9, 4.3], "r²SCAN+rVV10": [0.4, 2.5, 3.9], "optB88-vdW": [0.0, 2.1, 3.7], "RPBE": [0.4, 2.4, 3.9], "range": [0.9, 0.8, 0.6], "range_without_RPBE": [0.9, 0.8, 0.6]}}}, "in_rev-vdW-DF2": {"apart": {"SiH2CH3*": "Si to 2 Ir; H to 1 Ir", "CH3*": "C to 1 Si", "SiH2*": "Si to 2 Ir"}, "along_the_path": {"before": {"eV_against_the_top_on_the_structures_mesh": -0.77, "parting_C1–Si5_Å": 1.89, "bonded": "Si to 2 Ir; H to 1 Ir"}, "top": {"eV_against_the_top_on_the_structures_mesh": 0.0, "parting_C1–Si5_Å": 2.24, "bonded": "C to 1 Si; Si to 2 Ir and 1 Si; H to 1 Ir"}, "after": {"eV_against_the_top_on_the_structures_mesh": -1.06, "parting_C1–Si5_Å": 3.54, "bonded": "C to 1 Si; Si to 2 Ir"}}, "at_the_top": {"bonds_to_the_slab_Å": {"C1–Si(s)": [2.09], "Si5–Ir(s)": [2.28, 2.43], "Si5–Si(s)": [2.69], "H6–Ir(s)": [1.81]}, "own_bonds_Å": {"C1–H2": 1.11, "C1–H3": 1.11, "C1–H4": 1.1, "C1–Si5": 2.24, "Si5–H6": 1.69, "Si5–H7": 1.49}, "bader_charge_e": 0.35, "bader_charges_e": {"C1": -0.8, "H2": 0.09, "H3": 0.06, "H4": 0.05, "Si5": 2.01, "H6": -0.44, "H7": -0.62}, "work_function_eV": {"clean": 4.95, "with_it": 4.45}, "d_band_centre_of_the_bonded_atoms_when_clean_eV": -2.11, "largest_move_of_a_slab_atom_Å": 0.32, "wavenumbers_cm-1": "215i 119 145 172 238 353 402 452 549 598 694 741 990 1203 1361 1372 1458 2150 2894 2926 3013", "structure_Å": "C1 0.00 0.00 2.15; H2 -0.01 -1.11 2.19; H3 -0.98 0.24 2.60; H4 0.82 0.32 2.81; Si5 -0.19 2.04 1.23; H6 -1.86 2.22 1.38; H7 0.33 2.65 2.48; Si(s) 0.44 -0.35 0.14; Ir(s) 0.71 1.91 -0.87; Ir(s) -1.87 2.91 -0.29"}}, "run_times": ["a search for a fragment's poses with the learned potential PET-MAD (103 atoms): 279 s on 16 vCPUs (Intel Xeon).", "a search for a step's saddles with the learned potential PET-MAD (103 atoms): 890 s on 16 vCPUs (AMD EPYC).", "rev-vdW-DF2 search for a saddle and its ends in our DFT code, with the learned potential PET-MAD choosing the steps (103 atoms): 989 s on 16 vCPUs (AMD EPYC).", "rev-vdW-DF2 relaxation of a slab in our DFT code (96 atoms): 55 s on 16 vCPUs (AMD EPYC).", "rev-vdW-DF2 single point on a slab in our DFT code, with a search for lower electronic states, 3 runs (96 to 103 atoms): 29 to 385 s each on 16 vCPUs (AMD EPYC, Intel Xeon).", "r²SCAN+rVV10 single point on a slab in our DFT code, with a search for lower electronic states, 2 runs (96 to 103 atoms): 116 to 141 s each on 16 vCPUs (AMD EPYC).", "optB88-vdW single point on a slab in our DFT code, with a search for lower electronic states, 2 runs (96 to 103 atoms): 31 to 42 s each on 16 vCPUs (AMD EPYC).", "RPBE single point on a slab in our DFT code, with a search for lower electronic states, 2 runs (96 to 103 atoms): 21 to 29 s each on 16 vCPUs (AMD EPYC).", "searches for saddles and their ends with a learned potential, and not DFT (103 atoms): 23 s on one shared H100.", "rev-vdW-DF2 force constants of an adsorbate by finite differences in our DFT code, 2 runs (103 atoms): 337 to 545 s each on 16 vCPUs (AMD EPYC)."]}